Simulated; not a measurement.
{"formula": "K3AlP2", "space_group": "P-1", "property": "band gap", "method": {"name": "HSE06, without phonons or spin–orbit coupling, but for the values that name the coupling", "program": "dft", "known_error": "In our tests on 150 semiconductors to which it gave 1 to 4 eV, HSE06 missed the measured gap by 0.3 eV on average, and was up to about 1 eV too narrow in ionic ones."}, "structure": {"cell": {"a": 8.789, "b": 11.744, "c": 15.141, "alpha": 72.58, "beta": 73.25, "gamma": 71.86}, "sites": [["K", "2i", 0.0134, 0.3792, 0.0851], ["K", "2i", 0.0092, 0.425, 0.6597], ["K", "2i", 0.0367, 0.0813, 0.2432], ["K", "2i", 0.1552, 0.0842, 0.807], ["K", "2i", 0.1785, 0.9197, 0.4719], ["K", "2i", 0.2809, 0.2485, 0.8818], ["K", "2i", 0.31, 0.7624, 0.1821], ["K", "2i", 0.3222, 0.398, 0.194], ["K", "2i", 0.326, 0.6217, 0.482], ["K", "2i", 0.3371, 0.573, 0.7448], ["K", "2i", 0.4642, 0.9004, 0.6504], ["K", "2i", 0.4796, 0.1075, 0.0874], ["Al", "2i", 0.0927, 0.8574, 0.9912], ["Al", "2i", 0.1399, 0.2669, 0.4462], ["Al", "2i", 0.3434, 0.6114, 0.9904], ["Al", "2i", 0.3491, 0.2213, 0.5748], ["P", "2i", 0.0126, 0.7072, 0.6568], ["P", "2i", 0.0911, 0.6615, 0.1056], ["P", "2i", 0.1363, 0.1286, 0.5918], ["P", "2i", 0.1722, 0.0128, 0.0377], ["P", "2i", 0.2805, 0.7803, 0.8576], ["P", "2i", 0.3422, 0.3688, 0.4307], ["P", "2i", 0.406, 0.4092, 0.9604], ["P", "2i", 0.4954, 0.828, 0.318]], "relaxed_in": "r²SCAN+rVV10", "starting_structure": "a measured one from the Crystallography Open Database"}, "values": {"band_gap_eV": 1.41, "gap_type": "direct", "valence_top_at": "Γ", "conduction_bottom_at": "Γ", "least_direct_gap_eV": 1.41, "band_gap_with_spin_orbit_eV": 1.41}, "ground_state": {"method": "r²SCAN+rVV10", "program": "dft", "energy_above_hull_meV_per_atom": 0, "band_gap_eV": 1.03, "magnetic_order": "none"}, "notes_on_the_results": {"notes": ["Spin–orbit coupling doesn't change the gap in r²SCAN on this structure, and so is taken not to change HSE06's.", "The remaining notes are on the crystal's structure and ground state.", "An estimate puts this formula's other structure higher. It rests on a stored DFT result in the DFT code's r²SCAN, shifted by a fit to the scale of the DFT code's r²SCAN+rVV10. Only the shift depends on a structure that a learned potential relaxed."]}, "run_times": {"this_property": ["HSE06 single point with band energies (48 atoms, 4 k-points, bands at 6 k-points): 40 s on 32 vCPUs (AMD EPYC).", "r²SCAN single point, 2 runs (48 atoms): 13 s (8 k-points) and 27 s (32 k-points) on 16 vCPUs (AMD EPYC).", "r²SCAN single point with band energies, 2 runs (48 atoms, 8 k-points): 16 s (bands at 7 k-points) and 35 s (bands at 40 k-points) on 16 vCPUs (AMD EPYC).", "r²SCAN+SOC single point with band energies (48 atoms, 8 k-points, with a search for the band edges over many further k-points): 58 s on 16 vCPUs (AMD EPYC).", "Together these used 61 vCPU-minutes.", "Of these, the runs added for a study of the band edges with spin–orbit coupling (methods run: r²SCAN, r²SCAN+SOC) used 40 vCPU-minutes.", "A calculation may also rest on runs that weren't added for it."]}}